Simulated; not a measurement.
{"formula": "As2O3", "space_group": "P2_1", "property": "spin–orbit splittings at the band edges", "method": {"name": "r²SCAN with spin–orbit coupling", "program": "dft", "known_error": "In our tests on 11 semiconductors with no atom heavier than tellurium, r²SCAN's split-off energies were typically 5% under the measured ones (in Carrier and Wei, arXiv:cond-mat/0403409), while its gaps are usually too narrow, and its spin splittings have had only one test against measurement (Sakano et al., arXiv:1205.3005)."}, "notes": ["The bands, and so the gap, were made self-consistent with spin–orbit coupling, with no atom moved.", "Coordinates of k are in the reciprocal axes of the conventional cell.", "The remaining notes are on the crystal's structure and ground state.", "The gap in r²SCAN+rVV10 is typically 20 to 30% too narrow, by our tests."], "caution": "The crystal's structure or ground state is in some doubt; see the notes after the results.", "structure": {"cell": {"a": 8.213, "b": 4.505, "c": 8.839, "beta": 102.72}, "sites": [["As", "2a", 0.0805, -0.0198, 0.1238], ["As", "2a", 0.1321, 0.4247, 0.5623], ["As", "2a", 0.368, 1.116, 0.9393], ["As", "2a", 0.4197, 0.5, 0.376], ["O", "2a", 0.0462, 0.7974, 0.9373], ["O", "2a", 0.0733, 0.8062, 0.5356], ["O", "2a", 0.2182, 0.3738, 0.3923], ["O", "2a", 0.2785, 0.1236, 0.1088], ["O", "2a", 0.4601, 0.6737, 0.5658], ["O", "2a", 0.4296, 0.4973, 0.9553]], "relaxed_in": "r²SCAN+rVV10", "starting_structure": "a calculated one from the Materials Project"}, "values": {"r²SCAN_gap_without_the_coupling_eV": 3.54, "r²SCAN_gap_with_the_coupling_eV": 3.51, "valence_top_at": "Γ", "conduction_bottom_at": "near k = (0.31, 0, 0.19)", "valence_spin_splitting_meV": 0, "valence_spin_splitting_coefficient_α_eV_Å": "under 0.05", "conduction_spin_splitting_meV": 42}, "measured": ["Measured on As2O3 (phase not stated): band gap 4.0 eV (approximate value)."], "ground_state": {"method": "r²SCAN+rVV10", "program": "dft", "energy_above_hull_meV_per_atom": 11, "magnetic_order": "none"}, "notes_on_the_results": {"notes": ["Without the coupling, neither edge is a threefold level that lies clear of the other bands, so no split-off energy is given.", "Spins at the valence edge: the band's two branches lie within 1 meV of each other. Near Γ they have no splitting that is linear in k, or one with a coefficient under 0.05 eV Å. The fit gives about 0.031, which is too small to be resolved here.", "Spins at the conduction edge: the band's two branches lie 42 meV apart. The edge lies 0.177 Å⁻¹ from the zone-boundary point k = (0.5, 0, 0), where time reversal makes them meet, and 161 meV lower than the band there. That is more than the splitting, so the edge has been moved by something else, and no linear coefficient describes it. Close to that point the band's branches part by 2αk, with α of 0.62 eV Å along [3 0 −2] and next to nothing across it, which doesn't count as the edge's.", "The remaining notes are on the crystal's structure and ground state.", "The crystal's relaxation moved far from the starting structure.", "The crystal lies 11 meV per atom above another structure of this formula, a measured one (COD 9009693) in space group P2_1/c."]}, "run_times": {"this_property": ["r²SCAN single point (20 atoms, 32 k-points): 13 s on 4 vCPUs (AMD EPYC).", "r²SCAN single point (20 atoms, 120 k-points): 13 s on 16 vCPUs (AMD EPYC).", "r²SCAN single point with band energies, 2 runs (20 atoms, 32 k-points): 16 s (bands at 48 k-points) and 21 s (bands at 86 k-points) on 16 vCPUs (AMD EPYC).", "r²SCAN single point with band energies (20 atoms, 32 k-points, bands at 15 k-points): 19 s on 4 vCPUs (AMD EPYC).", "r²SCAN+SOC single point with band energies (20 atoms, 32 k-points, with a search for the band edges over many further k-points): 95 s on 16 vCPUs (AMD EPYC).", "Together these used 41 vCPU-minutes."]}}